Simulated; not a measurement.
{"formula": "BaGe2", "space_group": "Pnma", "property": "effective masses", "method": {"name": "r²SCAN without spin–orbit coupling or phonons, as the bare bands' conductivity masses, averaged over each edge's carriers at 300 K", "program": "The DFT code and BoltzTraP2 26.3.1", "known_error": "In our tests against HSE06 with spin–orbit coupling, r²SCAN's mean masses were 8% off for the electrons of 12 semiconductors and 13% off for the holes of nine, which were mostly too light."}, "notes": ["A carrier's mass is the harmonic mean over directions.", "The distance to the next band is the least at one k-point, among the states within 0.1 eV of the edge.", "Coordinates of k are in the reciprocal axes of the conventional cell."], "structure": {"cell": {"a": 9.181, "b": 6.844, "c": 11.704}, "sites": [["Ba", "4c", 0.0137, 0.25, 0.1918], ["Ba", "4c", 0.3457, 0.25, 0.9057], ["Ge", "4c", 0.1955, 0.25, 0.4608], ["Ge", "4c", 0.422, 0.25, 0.5908], ["Ge", "8d", 0.1933, 0.0647, 0.6482]], "relaxed_in": "r²SCAN", "starting_structure": "a calculated one from the Materials Project"}, "values": {"electron_mass_mₑ": 0.53, "electron_masses_by_direction_mₑ": {"along b": 0.44, "along c": 0.44, "along a": 0.86}, "electron_density_of_states_mass_mₑ": 0.96, "effective_density_of_conduction_states_at_300_K_per_cm3": 2.4e+19, "conduction_bottom_at": "zone-boundary point k = (0, 0.5, 0.5)", "distance_to_the_next_conduction_band_eV": 0.0, "hole_mass_mₑ": 0.53, "hole_masses_by_direction_mₑ": {"along a": 0.32, "along c": 0.74, "along b": 0.83}, "hole_density_of_states_mass_mₑ": 0.83, "effective_density_of_valence_states_at_300_K_per_cm3": 1.9e+19, "valence_top_at": "near k = (0, 0.33, 0)", "distance_to_the_next_valence_band_eV": 0.01}, "ground_state": {"method": "r²SCAN", "program": "dft", "energy_above_hull_meV_per_atom": 0, "magnetic_order": "none"}, "notes_on_the_results": {"notes": ["Two bands meet at the conduction bottom.", "The remaining notes are on the crystal's structure and ground state.", "At its size, the gap in r²SCAN is typically 20 to 40% too narrow, by our tests, and can be under half the real one."]}, "run_times": {"this_property": ["r²SCAN single point with band energies, 6 runs (24 atoms, 36 k-points): from 19 s (bands at 20 k-points) to 79 s (bands at 320 k-points) on 16 vCPUs (AMD EPYC), summing to 5.9 min.", "BoltzTraP2, band interpolation and Boltzmann transport (24 atoms, 10 bands, 612 irreducible k-points): 17 s on 4 vCPUs (AMD EPYC).", "Together these used 96 vCPU-minutes."]}}